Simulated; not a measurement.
{"formula": "ScPSe3S", "space_group": "P-1", "property": "Bader charges", "method": {"name": "r²SCAN+rVV10, with Bader's analysis of the density", "program": "our DFT code", "known_error": "In our tests on over 100 crystals, our DFT code's and VASP's mean charges of an element differed by 0.01 e in the median, and by about 0.3 e at most, in perchlorates, where our DFT code's match a calculation with all the electrons."}, "notes": ["Sites are numbered by element in the order of the structure's list, and are given only where an element's atoms differ by 0.05 e or more.", "A Bader charge is not an oxidation state: in a salt it's usually smaller, and in an alloy it also counts how the atoms share the space.", "Our own script averages the atoms' charges, and gives any maximum of the density on a bond between two like atoms of a non-metal or metalloid to those atoms.", "The remaining notes are on the crystal's structure and ground state.", "The gap in r²SCAN+rVV10 is typically 20 to 30% too narrow, by our tests."], "structure": {"cell": {"a": 6.499, "b": 6.728, "c": 6.955, "alpha": 84.63, "beta": 89.45, "gamma": 78.54}, "sites": [["Sc", "2i", 0.2114, 0.1869, 0.0653], ["P", "2i", 0.3133, 0.7764, 0.8094], ["Se", "2i", 0.0642, 0.0531, 0.7401], ["Se", "2i", 0.119, 0.5439, 0.787], ["Se", "2i", 0.4127, 0.2636, 0.374], ["S", "2i", 0.4138, 0.7886, 0.0874]], "relaxed_in": "r²SCAN+rVV10", "starting_structure": "a calculated one from the Open Quantum Materials Database"}, "values": {"mean_charges_e": {"Sc": 1.81, "P": 0.76, "Se": -0.56, "S": -0.88}, "charges_of_unlike_sites_e": {"Se1": -0.61, "Se2": -0.6, "Se3": -0.48}, "mean_basin_volumes_Å3": {"Sc": 10.9, "P": 13.5, "Se": 32.3, "S": 26.9}}, "ground_state": {"method": "r²SCAN+rVV10", "program": "our DFT code", "energy_above_hull_meV_per_atom": 5, "magnetic_order": "none"}, "run_times": {"this_property": ["Our DFT code, r²SCAN+rVV10 single point with Bader charges (12 atoms, 144 k-points): 17 s on 16 vCPUs (AMD EPYC)."]}}